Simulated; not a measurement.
{"formula": "YSiSe3", "space_group": "P2_1/c", "property": "dielectric response", "method": {"name": "r²SCAN perturbation theory, at 0 K", "program": "dft", "known_error": "In our tests against measurements, in r²SCAN, electronic permittivities of main-group and closed-shell compounds were typically 4% too high (65 crystals)."}, "notes": ["The indices and the reflectance, at normal incidence, hold well below the gap and above the vibrations, and the polarisability is by Clausius and Mossotti's relation. A single permittivity is a mean over directions, and the single index and the reflectance follow from the mean electronic permittivity. The principal indices are listed lowest first, and the birefringence is their spread.", "Tensors have x along a and y in the plane of a and b, and a Born tensor is that of the atom at its site's listed position, with a row for each direction of the field. An element's sites are numbered in the structure's order.", "The listed frequencies are harmonic, at Γ and transverse, with each degenerate set given once, and a negative one is imaginary. Stability away from Γ wasn't calculated.", "The remaining notes are on the crystal's structure and ground state.", "The gap in r²SCAN is typically 20 to 30% too narrow, by our tests."], "caution": "Some of these results are doubtful; see the notes after them.", "values": {"static_permittivity": null, "electronic_permittivity": 7.33, "ionic_permittivity": null, "refractive_index": 2.71, "principal_refractive_indices": [2.678, 2.718, 2.727], "birefringence": 0.049, "reflectance_below_the_gap": 0.212, "electronic_polarisability_Å3_per_formula_unit": 19.9, "static_permittivity_tensor": null, "electronic_permittivity_tensor": [[7.19, 0, -0.06], [0, 7.44, 0], [-0.06, 0, 7.37]], "born_charges_e": [{"site": "Y", "mean": 4.02, "tensor": [[4.09, -0.14, -0.18], [-0.01, 4.24, -0.07], [0.22, -0.71, 3.73]]}, {"site": "Si", "mean": 1.96, "tensor": [[2.03, -0.48, -0.02], [-0.65, 1.91, -0.54], [-0.41, -0.18, 1.95]]}, {"site": "Se1", "mean": -2.03, "tensor": [[-1.81, 0.08, 0.53], [0.11, -2.38, -0.35], [0.58, -0.26, -1.91]]}, {"site": "Se2", "mean": -1.92, "tensor": [[-1.97, 0.45, 0.07], [0.32, -1.57, 0.07], [-0.01, -0.13, -2.21]]}, {"site": "Se3", "mean": -2.03, "tensor": [[-2.34, 0.49, -0.4], [0.69, -2.19, -0.52], [-0.38, -0.49, -1.56]]}], "infrared_active_frequencies_cm-1": [-4, 74, 78, 86, 93, 98, 103, 114, 115, 116, 119, 121, 127, 134, 138, 146, 155, 156, 174, 185, 187, 280, 287, 424, 432, 452, 453], "permittivity_that_each_adds": null, "other_optical_frequencies_cm-1": [30, 68, 76, 77, 85, 87, 92, 109, 113, 117, 120, 122, 134, 135, 141, 149, 155, 164, 166, 173, 179, 179, 217, 218, 411, 420, 442, 447, 559, 559], "highest_polar_longitudinal_frequency_cm-1": 462}, "structure": {"cell": {"a": 6.759, "b": 7.465, "c": 11.584, "beta": 122.96}, "sites": [["Y", "4e", 0.2043, 0.1239, 0.2512], ["Si", "4e", 0.1421, 0.6029, 0.0637], ["Se", "4e", 0.0806, 0.1747, 0.9275], ["Se", "4e", 0.2777, 0.6933, 0.9328], ["Se", "4e", 0.4171, 0.0267, 0.7646]], "relaxed_in": "r²SCAN", "starting_structure": "a calculated one from the Alexandria database"}, "ground_state": {"method": "r²SCAN", "program": "dft", "energy_above_hull_meV_per_atom": 28, "magnetic_order": "none"}, "notes_on_the_results": {"notes": ["The static permittivity is too unsure to count as a result. A polar vibration, at 4i cm⁻¹, is too near zero to tell whether the crystal would distort, since for such a vibration a real frequency under 20 cm⁻¹ can't be told from an imaginary one. From the electrons and the real vibrations alone, the static permittivity would be 13.8 along b, and from 14.7 to 18.0 in the plane of a and c, with a mean of 15.5.", "The lowest optical vibration's kinetic energy is 64% Se and 34% Y, and the highest one's 98% Si.", "By site, the lowest vibration's kinetic energy is 36% Se2, 34% Y and 27% Se1.", "The structure's symmetry forbids piezoelectricity."]}, "run_times": {"this_property": ["r²SCAN DFPT Γ-point phonons, permittivity and Born charges with their ground state (20 atoms, 36 k-points, further k-points of its own for the field's response): 90 s on 16 vCPUs (AMD EPYC).", "r²SCAN DFPT Γ-point phonons with their ground state (20 atoms, 120 k-points): 3.3 min on 16 vCPUs (AMD EPYC).", "Together these used 76 vCPU-minutes."]}}